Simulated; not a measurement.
{"formula": "Mg4Zn", "space_group": "I4/m", "property": "electric field gradients and quadrupole couplings", "method": {"name": "r²SCAN", "program": "dft", "known_error": "In our tests on 74 crystals, 83 quadrupole couplings of various elements lay typically 10% from the measured ones, and within 25% four times in five, though small ones can be far off."}, "notes": ["The gradients are for atoms at rest. Vzz is the tensor's principal value of largest size. A coupling is the size of eQVzz/h, for the isotope's tabulated quadrupole moment Q (Stone, IAEA, INDC(NDS)-0833, 2021)."], "caution": "Some of these results are doubtful; see the notes after them.", "values": {"sites": {"Mg": {"Vzz_1e21_V_per_m2": 0.2, "asymmetry": 0.77, "isotope": "25Mg", "quadrupole_coupling_size_MHz": 0.946, "highest_NQR_line_MHz": 0.26}, "Zn": {"Vzz_1e21_V_per_m2": 0.11, "asymmetry": 0.0, "Vzz_axis": "along c", "isotope": "67Zn", "quadrupole_coupling_size_MHz": 0.325, "highest_NQR_line_MHz": 0.097}}}, "structure": {"cell": {"a": 7.904, "c": 3.292}, "sites": [["Mg", "8h", 0.2213, 0.4164, 0], ["Zn", "2a", 0, 0, 0]], "relaxed_in": "r²SCAN", "starting_structure": "a calculated one from the Alexandria database"}, "ground_state": {"method": "r²SCAN", "program": "dft", "energy_above_hull_meV_per_atom": 40, "magnetic_order": "none"}, "notes_on_the_results": {"notes": ["At Zn, a coarser mesh of k-points changes the gradient by 17%.", "At Mg, a coarser mesh of k-points may change the gradient by up to a quarter, or by 0.04 × 10²¹ V/m² where it is small."]}, "run_times": {"this_property": ["r²SCAN single point with electric field gradients (5 atoms, 3,993 k-points): 12 s on 16 vCPUs (AMD EPYC).", "r²SCAN single point with electric field gradients (5 atoms, 2,187 k-points): 22 s on 4 vCPUs (AMD EPYC).", "Together these used 4.7 vCPU-minutes."]}}